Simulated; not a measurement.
{"formula": "Sc2Cu7", "space_group": "R-3m", "property": "plasma frequency and Fermi velocity", "method": {"name": "r²SCAN", "program": "The DFT code and BoltzTraP2 26.3.1", "known_error": "In our tests on 28 metals, its plasma frequencies missed the measured ones by 13% in the median and were mostly too high, most of all in the magnets Fe and FeSn, at 1.7 and 2.6 times the measured."}, "notes": ["BoltzTraP2 interpolated the bands from 5753 irreducible k-points. The sums over the Fermi surface are at 300 K, without spin–orbit coupling. The plasma frequency is Drude's, unscreened. All electrons are taken to have one mean free path λ, which isn't calculated. Correlations that make electrons heavier are left out."], "values": {"plasma_frequency_eV": 4.14, "rms_fermi_velocity_1e5_m_per_s": 3.71, "resistivity_times_mean_free_path_1e-16_ohm_m2": 11.8, "lowest_plasma_frequency_eV": 3.61, "highest_plasma_frequency_eV": 5.03, "resistivity_times_mean_free_path_along_best_axis_1e-16_ohm_m2": 8.84, "resistivity_times_mean_free_path_along_worst_axis_1e-16_ohm_m2": 14.3}, "structure": {"cell": {"a": 4.893, "c": 36.422}, "sites": [["Sc", "6c", 0, 0, 0.3515], ["Sc", "6c", 0, 0, 0.449], ["Cu", "3a", 0, 0, 0], ["Cu", "6c", 0, 0, 0.1111], ["Cu", "6c", 0, 0, 0.2223], ["Cu", "9d", 0.5, 0, 0.5], ["Cu", "18h", 0.1653, 0.8347, 0.7222]], "relaxed_in": "r²SCAN", "starting_structure": "a calculated one from the Alexandria database"}, "ground_state": {"method": "r²SCAN", "program": "dft", "energy_above_hull_meV_per_atom": 45, "magnetic_order": "none"}, "notes_on_the_results": {"notes": ["The plasma frequency is 3.61 eV in the ab plane and 5.03 along c, with a root mean square of 4.14. On their own k-mesh, these sums have 0.67 states per eV and atom at the Fermi level.", "The resistivity times λ is 14.3 × 10⁻¹⁶ Ω m² in the ab plane and 8.84 along c, with a harmonic mean of 11.8.", "The remaining notes are on the crystal's structure and ground state.", "The crystal lies 45 meV per atom above another structure of this formula, one from our own calculations in space group C2/m."]}, "run_times": {"this_property": ["r²SCAN single point with band energies, 26 runs (18 atoms, 242 k-points): from 14 s (bands at 48 k-points) to 2.4 min (bands at 480 k-points) on 16 vCPUs, summing to 27 min.", "BoltzTraP2, band interpolation and Boltzmann transport, 5 runs (18 atoms, 11 bands): from 3 s (256 irreducible k-points) to 20 s (1,909 irreducible k-points) on 4 vCPUs (AMD EPYC), summing to 41 s.", "BoltzTraP2, band interpolation and Boltzmann transport (18 atoms, 11 bands, 5,753 irreducible k-points): 2.8 min on 32 vCPUs (AMD EPYC).", "Together these used 8.8 vCPU-hours."]}}